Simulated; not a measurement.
{"formula": "CdSiP2", "space_group": "I-42d", "property": "surface energy and band edges", "of": {"face": "(1 1 0)", "termination": "P, with CdSi at 0.19 Å beneath it as cut"}, "method": {"name": "r²SCAN on a slab, with HSE06 for the band edges that are marked so", "program": "dft", "known_error": "In our tests on ten faces, ionisation energies were on average 0.4 eV off in HSE06 and 0.8 in r²SCAN, and up to 1.1 and 1.7 too low (MgO), and seven faces' affinities 0.3 and 0.4 eV off on average, and up to 0.9 and 1.2; the surface energy is untested."}, "notes": ["The band edges are the crystal's own, and leave out the face's states in the gap.", "The cut breaks 4.7 Cd–P (2.57 Å) and 4.7 Si–P (2.26 Å) bonds per nm², for the two new faces together.", "The slab is bare and stoichiometric. A learned potential (PET-OMat) chose its cut and starting positions, from which r²SCAN relaxed it, with its middle held. A reconstruction may have been missed.", "The remaining notes are on the crystal's structure and ground state.", "The gap in r²SCAN is typically 20 to 30% too narrow, by our tests."], "values": {"surface_energy_J_per_m2": 0.81, "ionisation_energy_eV": 5.56, "electron_affinity_eV": 3.96, "ionisation_energy_hse06_eV": 5.81, "electron_affinity_hse06_eV": 3.81, "gap_at_face_eV": 1.26, "empty_surface_states_below_conduction_bottom_eV": 0.34, "tensile_surface_stress_averaged_over_directions_N_per_m": 0.9, "outer_atoms_move_out_from_slab_middle_A": {"P": 0.3}}, "structure": {"cell": {"a": 5.696, "c": 10.476}, "sites": [["Cd", "4a", 0, 0, 0], ["Si", "4b", 0, 0, 0.5], ["P", "8d", 0.2963, 0.25, 0.125]], "relaxed_in": "r²SCAN", "starting_structure": "a calculated one from the Open Quantum Materials Database", "slab": {"atoms": 40, "thickness_A": 20.1, "surface_cell": {"a": 6.61, "b": 6.61, "gamma": 104.9}}}, "ground_state": {"method": "r²SCAN", "program": "dft", "energy_above_hull_meV_per_atom": 0, "magnetic_order": "none"}, "run_times": {"this_property": ["The learned potential PET-OMat, first guess at the structure, which DFT may not use (8 atoms): 8 s on 4 vCPUs (Intel Xeon).", "The learned potential PET-OMat, screening and relaxations of candidate slabs, 3 runs (at most 128 atoms): from 59 s (1 face) to 6.6 min (13 faces) on 16 vCPUs (AMD EPYC), summing to 8.7 min.", "r²SCAN relaxation in a fixed cell, 5 runs (cell with vacuum): from 21 s (24 atoms, 9 k-points, 3 steps) to 4.3 min (48 atoms, 6 k-points, 8 steps) on 16 vCPUs, summing to 9.6 min.", "r²SCAN single point, 5 runs: from 7 s (16 atoms, 45 k-points) to 45 s (24 atoms, 16 k-points, cell with vacuum) on 4 vCPUs (AMD EPYC), summing to 82 s.", "r²SCAN single point, 9 runs: from 13 s (16 atoms, 105 k-points) to 8.0 min (64 atoms, 49 k-points, cell with vacuum) on 16 vCPUs, summing to 13 min.", "r²SCAN single point with band energies, 2 runs (cell with vacuum): 53 s (40 atoms, 16 k-points, bands at 20 k-points) and 2.8 min (64 atoms, 15 k-points, bands at 18 k-points) on 16 vCPUs (AMD EPYC).", "r²SCAN single point with band energies (8 atoms, 75 k-points, bands at 1 k-point): 3 s on 4 vCPUs (AMD EPYC).", "HSE06 single point with band energies (8 atoms, 75 k-points, bands at 3 k-points): 20 s on 16 vCPUs (AMD EPYC).", "HSE06 single point, 2 runs (cell with vacuum): 67 s (24 atoms, 4 k-points) and 12 min (48 atoms, 6 k-points) on 16 vCPUs (AMD EPYC).", "Together these used 13 vCPU-hours.", "These runs were for 4 cuts of its faces together."]}}